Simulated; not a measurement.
{"reaction": "Zr(SiCl3)Cl3 → ZrCl3 + SiCl3", "what": "Loss of SiCl3 from trichloro(trichlorosilyl)zirconium as a radical, in the gas", "ligands": {"SiCl3": "trichlorosilyl"}, "about": "Each species is calculated as one uncharged molecule in vacuum, in its lowest form found, whatever its form in a real solid, liquid or vapour. Molecules are chosen to fill series, and some have never been made.", "series": ["Loss of SiCl3 from M(SiCl3)Cl3 as a radical, in the gas", "Loss of X from ZrCl3X as a radical, in the gas"], "method": {"program": "The DFT code, in Gaussian basis sets, with all electrons and scalar relativity (X2C).", "structures": "Shapes, conformers and spins were searched with the learned potential OrbMol-v2. The lowest few of each spin were then relaxed in PBE0-D3(BJ), which also gave the harmonic vibrations. That used x2c-TZVPPall on C and H, and the energies' basis on other atoms.", "energies": "Single points on those structures, each with a search for lower electronic states, in x2c-TZVPPall (quadruple zeta from K on) with added diffuse functions, and with no counterpoise correction. Open shells are unrestricted, and so is a singlet where that lowers it. Each species has the spin that is lowest in ωB97M-V, which is the main method. ωB97M(2) is a double hybrid. Its second-order term can fail badly for a partly filled d shell, above all in the first row.", "CCSD(T)": "On restricted Hartree–Fock orbitals, in x2c-TZVPPall, plus MP2's change on going to x2c-QZVPPall with added diffuse functions. Hf to Hg instead have cc-pwCVTZ-PP and cc-pwCVQZ-PP, with core potentials. The valence is correlated, with any shells just under it, and the rest is frozen. It isn't extrapolated to a complete basis.", "thermal_terms": "An ideal gas at 1 bar, of rigid rotors with PBE0-D3(BJ)'s unscaled harmonic vibrations. The entropy of modes under about 100 cm⁻¹ is damped by Grimme's formula. Only one conformer counts, so entropies and free energies of floppy molecules are rough. All the methods share these terms, and the spin–orbit shift.", "charges_and_bond_orders": "Intrinsic charges and spin populations come from the DFT code's own form of intrinsic atomic orbitals, and bond orders are Wiberg–Mayer indices in similar orbitals.", "spin_orbit_coupling": "Its shift is that of self-consistent two-component PBE0, in a triple-zeta basis with spin–orbit core potentials on heavy atoms. A light degenerate radical has its first-order lowering instead, and a free F, Cl or Br atom has its hydride's shift plus that lowering (an atom's from the DFT code's built-in PBE atom)."}, "check_against_measurements": "This reaction counts as unchecked, as the check had too few cases like it. On 30 measured transition metals' bond enthalpies (nearly all to F, Cl or methyl, and none of them to Zr or Hf), ωB97M-V is off by a mean of 18 kJ/mol (4.8%), and passes the marks that were set beforehand.", "check_of_the_search": "Of 139 random reactions that were searched again, with 2.5 times the effort and other random starts, 0 of 263 species and 2 of 32 saddles came out over 4 kJ/mol lower. The largest fall in a barrier was 41 kJ/mol (13%). The reaction enthalpies moved by a mean of 0.1 kJ/mol (0.04%). That leaves out 1 whose repeat hadn't ended.", "products_less_reactants": {"enthalpy_at_298_K_kJ_per_mol": {"ωB97M-V": 235.6, "PBE0-D3(BJ)": 232.5, "r²SCAN-D4": 221.9, "ωB97M(2)": 237.5, "CCSD(T)": 239.2}, "agreement": "The 5 values agree on its sign. They span 17 kJ/mol, or 7% of ωB97M-V's.", "its_parts_kJ_per_mol": {"ωB97M-V electronic energy": 241.3, "spin–orbit shift": -0.1, "PBE0-D3(BJ) zero-point energy": -3.3, "heating to 298 K": -2.2}, "PBE0-D3(BJ)_entropy_at_298_K_J_per_mol_K": 176, "ωB97M-V_Gibbs_energy_at_1_bar_kJ_per_mol": {"298 K": 183, "500 K": 144, "700 K": 105}, "D3(BJ)_dispersion's_part_of_PBE0's_value_kJ_per_mol": 17.9}, "the_broken_bond_in_PBE0-D3(BJ)": {"ligand": "SiCl3", "distances_Å": {"Zr–Si": 2.727}, "bond_order": 0.77, "relaxed_force_constant_N_per_m": 118, "ligand's_intrinsic_charge_e": -0.26, "ligand's_Bader_charge_e": -0.43, "electronic_energy_to_part_the_unrelaxed_fragments_kJ_per_mol": 249, "their_relaxation_afterwards_kJ_per_mol": {"the rest": -9, "the ligand": -2}}, "ceilings_on_the_rate": {"method": "A rough ceiling, as no path was searched: the equilibrium constant, times the rate at which the two products would rejoin if every collision of hard spheres 5 Å across did so, and at most kT/h. A barrier to rejoining, a change of spin or the need to line up makes the real rate lower, perhaps by powers of ten. It's the forward rate alone, in the high-pressure limit, so a small molecule at a reactor's pressure can be far slower, and a surface far faster. The rates aren't checked against measurements, and an error of 10 kJ/mol changes one 8-fold at 300 °C. The methods share their entropies, whose error can be tenfold too, and isn't in the spread.", "200 °C": {"log10_of_the_rate_per_s": {"ωB97M-V": -6.8, "PBE0-D3(BJ)": -6.5, "r²SCAN-D4": -5.3, "ωB97M(2)": -7.0, "CCSD(T)": -7.2}, "spread_across_methods_in_powers_of_ten": 1.9, "in_ωB97M-V": {"set_by": "the products' parting", "ΔH_kJ_per_mol": 233, "log10_of_the_prefactor_of_exp(−ΔH/RT)_per_s": 18.9}}, "300 °C": {"log10_of_the_rate_per_s": {"ωB97M-V": -2.2, "PBE0-D3(BJ)": -1.9, "r²SCAN-D4": -1.0, "ωB97M(2)": -2.4, "CCSD(T)": -2.5}, "spread_across_methods_in_powers_of_ten": 1.6, "in_ωB97M-V": {"set_by": "the products' parting", "ΔH_kJ_per_mol": 231, "log10_of_the_prefactor_of_exp(−ΔH/RT)_per_s": 18.9}}, "400 °C": {"log10_of_the_rate_per_s": {"ωB97M-V": 1.0, "PBE0-D3(BJ)": 1.3, "r²SCAN-D4": 2.1, "ωB97M(2)": 0.9, "CCSD(T)": 0.7}, "spread_across_methods_in_powers_of_ten": 1.3, "in_ωB97M-V": {"set_by": "the products' parting", "ΔH_kJ_per_mol": 230, "log10_of_the_prefactor_of_exp(−ΔH/RT)_per_s": 18.8}}}, "species": [{"species": "Zr(SiCl3)Cl3", "name": "trichloro(trichlorosilyl)zirconium", "formula": "Cl6SiZr", "spin": "singlet", "starts_relaxed": {"by the learned potential": 16, "by DFT, until clearly higher": 5}, "in_PBE0-D3(BJ)": {"bonds_to_the_centre": [{"ligand": "SiCl3", "count": 1, "distances_Å": {"Zr–Si": 2.727}, "bond_order": 0.77, "relaxed_force_constant_N_per_m": 118, "ligand's_intrinsic_charge_e": -0.26}, {"ligand": "Cl", "count": 3, "distances_Å": {"Zr–Cl": 2.308}, "bond_order": 1.1, "relaxed_force_constant_N_per_m": 252, "ligand's_intrinsic_charge_e": -0.3}], "angles_degrees": {"Cl–Zr–Cl": [115], "Cl–Zr–Si": [103]}, "centre's_charge_e": {"intrinsic": 1.14, "Bader": 2.19}, "dipole_moment_D": 2.17, "highest_filled_level_eV": -7.99, "orbital_gap_eV": 4.69, "zero_point_energy_kJ_per_mol": 25.0, "entropy_at_298_K_J_per_mol_K": 486, "strongest_harmonic_infrared_bands_[cm⁻¹,km/mol]": [[150, 30], [384, 40], [438, 194], [524, 74], [563, 261]], "atoms_Å": "Zr 0.000 0.000 0.000; Cl -2.817 -2.786 -0.115; Si -1.606 -1.716 -1.384; Cl -0.496 -3.062 -2.470; Cl -2.819 -0.704 -2.697; Cl -1.513 1.351 1.099; Cl 1.222 -1.414 1.353; Cl 1.206 1.037 -1.671"}}, {"species": "ZrCl3", "name": "zirconium trichloride", "formula": "Cl3Zr", "spin": "doublet", "⟨S²⟩_in_ωB97M-V": 0.751, "starts_relaxed": {"by the learned potential": 16, "by DFT, until clearly higher": 5}, "in_PBE0-D3(BJ)": {"bonds_to_the_centre": [{"ligand": "Cl", "count": 3, "distances_Å": {"Zr–Cl": 2.327}, "bond_order": 1.03, "relaxed_force_constant_N_per_m": 235, "ligand's_intrinsic_charge_e": -0.36}], "angles_degrees": {"Cl–Zr–Cl": [120]}, "centre's_charge_e": {"intrinsic": 1.07, "Bader": 1.92}, "centre's_intrinsic_spin_population": 1.05, "dipole_moment_D": 0.0, "highest_filled_level_eV": -6.25, "orbital_gap_eV": 3.61, "zero_point_energy_kJ_per_mol": 8.6, "entropy_at_298_K_J_per_mol_K": 342, "strongest_harmonic_infrared_bands_[cm⁻¹,km/mol]": [[423, 245]], "atoms_Å": "Zr 0.000 0.000 0.000; Cl 0.529 -2.262 0.126; Cl -2.108 0.664 -0.728; Cl 1.581 1.598 0.600"}}, {"species": "SiCl3", "name": "trichlorosilyl radical", "formula": "Cl3Si", "smiles": "Cl[Si](Cl)Cl", "spin": "doublet", "⟨S²⟩_in_ωB97M-V": 0.752}], "run_times": ["search over shapes, conformers and spins, with the learned potential OrbMol-v2, 3 runs (4 to 8 atoms): 11 to 28 s each on 4 vCPUs (AMD EPYC).", "PBE0-D3(BJ) relaxations and vibrations, in the DFT code (8 atoms): 1,148 s on 8 vCPUs (AMD EPYC).", "single points in four functionals, with PBE0's charges and bond orders, in the DFT code (8 atoms): 138 s on 8 vCPUs (AMD EPYC).", "PBE0-D3(BJ) relaxations and vibrations, in the DFT code, 2 runs (4 atoms): 72 to 356 s each on 4 vCPUs (AMD EPYC).", "single points in four functionals, with PBE0's charges and bond orders, in the DFT code, 2 runs (4 atoms): 17 to 59 s each on 4 vCPUs (AMD EPYC).", "PBE0 single points without and with spin–orbit coupling, in the DFT code, 3 runs (4 to 8 atoms): 14 to 40 s each on 4 vCPUs (AMD EPYC).", "CCSD(T) in a triple-zeta basis, and MP2 in a quadruple-zeta one, in the DFT code (8 atoms): 345 s on 16 vCPUs (Intel Xeon).", "CCSD(T) in a triple-zeta basis, and MP2 in a quadruple-zeta one, in the DFT code, 2 runs (4 atoms): 16 to 82 s each on 8 vCPUs (AMD EPYC).", "PBE0-D3(BJ) single points of the two unrelaxed fragments, in the DFT code (4 atoms): 15 s on 4 vCPUs (AMD EPYC)."]}